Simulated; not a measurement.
{"formula": "La2YP3", "space_group": "P-3m1", "property": "band gap", "method": {"name": "HSE06, without phonons or spin–orbit coupling", "program": "dft", "known_error": "In our tests HSE06 closed several narrow gaps, of up to 0.3 eV, and an optical one of 0.75 eV. A zero can also be false where the real crystal has a lower symmetry."}, "caution": "The crystal's structure or ground state is in some doubt; see the notes after the results.", "structure": {"cell": {"a": 4.188, "c": 10.261}, "sites": [["La", "2d", "1/3", "2/3", 0.3266], ["Y", "1a", 0, 0, 0], ["P", "1b", 0, 0, 0.5], ["P", "2d", "1/3", "2/3", 0.8454]], "relaxed_in": "r²SCAN+rVV10", "starting_structure": "a calculated one from the Open Quantum Materials Database"}, "values": {"band_gap_eV": 0.0}, "ground_state": {"method": "r²SCAN+rVV10", "program": "dft", "energy_above_hull_meV_per_atom": 15, "band_gap_eV": 0.0, "magnetic_order": "none"}, "notes_on_the_results": {"notes": ["The valence and conduction bands overlap, by at least 0.05 eV.", "The remaining notes are on the crystal's structure and ground state.", "The ground state's bands, in r²SCAN+rVV10, touch or overlap only slightly, and that functional can close a real gap."]}, "run_times": {"this_property": ["HSE06 single point with band energies (6 atoms, 144 k-points, bands at 1 k-point): 17 s on 16 vCPUs (AMD EPYC)."]}}